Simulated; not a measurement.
{"formula": "Ba5Y8Mn4O21", "space_group": "I4/m", "property": "effective masses", "method": {"name": "r²SCAN+U without spin–orbit coupling or phonons, as the bare bands' conductivity masses, averaged over each edge's carriers at 300 K", "program": "The DFT code and BoltzTraP2 26.3.1"}, "notes": ["A carrier's mass is the harmonic mean over directions.", "The distance to the next band is the least at one k-point, among the states within 0.1 eV of the edge.", "The masses are averaged over magnetic domains.", "The moments are held in their order, which a real crystal may have lost at 300 K. Another order, even of nearly the same energy, can halve or double a heavy mass.", "These masses can depend strongly on the U, and with the same U two codes differed by a quarter in one of our tests. Real carriers in such a crystal may hop as small polarons, which are left out.", "The remaining notes are on the crystal's structure and ground state.", "In our tests on oxides of divalent Mn or Ni, the gap in r²SCAN with a U was mostly too narrow, by up to 1.8 eV.", "r²SCAN+U can choose the wrong magnetic order, or give one to a crystal that really has none."], "caution": "Some of these results are doubtful; see the notes after them.", "structure": {"cell": {"a": 13.876, "c": 5.751}, "sites": [["Ba", "2a", 0, 0, 0], ["Ba", "8h", 0.139, 0.4657, 0], ["Y", "8h", 0.1696, 0.7519, 0], ["Y", "8h", 0.3582, 0.5889, 0], ["Mn", "8h", 0.0402, 0.2492, 0], ["O", "2b", 0, 0, 0.5], ["O", "8h", 0.038, 0.6269, 0], ["O", "16i", 0.0485, 0.8222, 0.2511], ["O", "16i", 0.1489, 0.2574, 0.2507]], "relaxed_in": "r²SCAN+U (U = 1.7 eV on Mn)", "starting_structure": "a calculated one from the Materials Project"}, "values": {"electron_mass_mₑ": 3.6, "electron_masses_by_direction_mₑ": {"in the ab plane": 14, "along c": 1.4}, "electron_density_of_states_mass_mₑ": 4.5, "effective_density_of_conduction_states_at_300_K_per_cm3": 2.4e+20, "distance_to_the_next_conduction_band_of_its_spin_eV": 0.24, "hole_mass_mₑ": 35, "hole_masses_by_direction_mₑ": {"in the ab plane": 45, "along c": 24}, "hole_density_of_states_mass_mₑ": 17, "effective_density_of_valence_states_at_300_K_per_cm3": 1.8e+21, "distance_to_the_next_valence_band_of_its_spin_eV": 0.0}, "ground_state": {"method": "r²SCAN+U", "program": "dft", "energy_above_hull_meV_per_atom": 0, "magnetic_order": "antiferromagnetic"}, "notes_on_the_results": {"notes": ["The magnetic cell is twice as large as the crystal's primitive cell. That folds the bands, so the next band can be the same one, brought from another wavevector.", "The remaining notes are on the crystal's structure and ground state.", "In rougher runs, whose k-points may differ, another magnetic order has nearly the lowest one's energy, and a gap in r²SCAN+U that is about 0.3 eV narrower."], "on_the_method": {"known_error": "We have no test on magnets or on bands as narrow as its electrons' and holes', whose masses depend strongly on the functional and the U, and whose real carriers often hop as small polarons."}}, "run_times": {"this_property": ["r²SCAN+U single point with band energies, 10 runs (76 atoms, 48 k-points, spin-polarised): from 2.5 min (bands at 1 k-point) to 12 min (bands at 160 k-points) on 16 vCPUs (AMD EPYC), summing to 83 min.", "BoltzTraP2, band interpolation and Boltzmann transport (76 atoms, 16 bands, 547 irreducible k-points): 14 s on 4 vCPUs (AMD EPYC).", "Together these used 22 vCPU-hours."]}}